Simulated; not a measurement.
{"formula": "LiTlNpCl6", "space_group": "P-31c", "property": "effective masses", "method": {"name": "r²SCAN+rVV10 without spin–orbit coupling or phonons, as the bare bands' conductivity masses, averaged over each edge's carriers at 300 K", "program": "The DFT code and BoltzTraP2 26.3.1"}, "notes": ["A carrier's mass is the harmonic mean over directions.", "The distance to the next band is the least at one k-point, among the states within 0.1 eV of the edge.", "A density-of-states mass is that of one band with both spins which would hold as many carriers.", "The moments are held in their order, which a real crystal may have lost at 300 K. Another order, even of nearly the same energy, can halve or double a heavy mass.", "In reality an actinide's 5f bands are much changed by spin–orbit coupling and by correlation, which are left out, so the figures for any edge that is made of them are only a rough guide.", "Coordinates of k are in the reciprocal axes of the conventional cell.", "The remaining notes are on the crystal's structure and ground state.", "A partly filled 5f shell has several states in r²SCAN, and a calculation can end in one that is up to 0.1 eV per atom above the lowest, with another gap and another ranking of the magnetic orders.", "The ground state's moments on neptunium are the spins alone, without the orbital moments that spin–orbit coupling brings. The real moments on neptunium, and their order, may be quite different, or they may vanish.", "r²SCAN puts the filled 5f levels of neptunium too high and the empty ones too low, so the real gap may be much wider than r²SCAN's, as it was by 1.5 to 2 eV in our tests of three dioxides.", "With spin–orbit coupling a gap in r²SCAN+rVV10 is usually too narrow, so it needn't be nearer the real one than the gap without.", "r²SCAN+rVV10 can choose the wrong magnetic order, or give one to a crystal that really has none."], "caution": "Some of these results are doubtful; see the notes after them.", "structure": {"cell": {"a": 6.699, "c": 13.656}, "sites": [["Li", "2c", "1/3", "2/3", 0.25], ["Tl", "2b", 0, 0, 0], ["Np", "2d", "2/3", "1/3", 0.25], ["Cl", "12i", -0.0049, 0.3671, 0.6413]], "relaxed_in": "r²SCAN+rVV10", "starting_structure": "a calculated one from the Alexandria database"}, "values": {"electron_mass_mₑ": 26, "electron_masses_by_direction_mₑ": {"in the ab plane": 22, "along c": 43}, "electron_density_of_states_mass_mₑ": 16, "effective_density_of_conduction_states_at_300_K_per_cm3": 1.6e+21, "conduction_bottom_at": "M", "distance_to_the_next_conduction_band_of_its_spin_eV": 0.0, "distance_to_the_conduction_bottom_of_the_other_spin_eV": 0.51, "hole_mass_mₑ": 7.6, "hole_masses_by_direction_mₑ": {"in the ab plane": 12, "along c": 4.5}, "hole_density_of_states_mass_mₑ": 5.1, "effective_density_of_valence_states_at_300_K_per_cm3": 2.9e+20, "valence_top_at": "near k = (0.33, 0.33, 0.44)", "distance_to_the_next_valence_band_of_its_spin_eV": 0.0, "distance_to_the_valence_top_of_the_other_spin_eV": 0.27}, "ground_state": {"method": "r²SCAN+rVV10", "program": "dft", "energy_above_hull_meV_per_atom": 16, "magnetic_order": "ferromagnetic", "kind_of_order_is_decided_in_this_method": false}, "notes_on_the_results": {"notes": ["The conduction band comes within 0.02 eV of its bottom at a point near k = (0.33, 0.33, 0.44) too.", "HSE06 puts the valence top at Γ, so the holes' masses may differ from these.", "The gap of these bands, 1.73 eV, is well under HSE06's, 2.96, so their edges may be other states than the real ones, or have other shapes.", "The remaining notes are on the crystal's structure and ground state.", "The magnetic order is undecided, since the lowest states are too close to rank with confidence.", "The gap depends on the order: in r²SCAN+rVV10 and on the same k-points, another state, with opposed spins and no net moment, has a gap that is 0.06 eV wider."], "on_the_method": {"known_error": "We have no test on magnets or on bands as narrow as its electrons' and holes', whose masses depend strongly on the functional, and whose real carriers often hop as small polarons."}}, "run_times": {"this_property": ["r²SCAN+rVV10 single point with band energies, 6 runs (18 atoms, 75 k-points, spin-polarised): from 36 s (bands at 64 k-points) to 4.2 min (bands at 320 k-points) on 16 vCPUs, summing to 11 min.", "BoltzTraP2, band interpolation and Boltzmann transport (18 atoms, 16 bands, 159 irreducible k-points): 4 s on 4 vCPUs (AMD EPYC).", "Together these used 2.9 vCPU-hours."]}}